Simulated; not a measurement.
{"formula": "Y2WO6", "space_group": "P2/c", "property": "vacancy", "of": {"defect": "Y vacancy", "site": ["Y", "4g", 0.2985, 0.3113, 0.9222], "charge": 0}, "method": {"name": "r²SCAN supercell, relaxed in a fixed cell", "program": "dft", "known_error": "In 25 pure metals the vacancy's energy was 0.3 eV from the measured one on average and up to 1.1 eV off, and five vacancies other than O's in compounds with a gap were 0.2 to 1.1 eV too low; no alloy or metallic compound was checked, and of magnetic compounds only two oxides, whose O vacancies were 0.3 and 0.9 eV too high."}, "notes": ["Those differ slightly, which adds to the error of any difference between the runs, and can by itself fail a check.", "It is in a supercell of 72 atoms that repeats every 9.3 Å.", "In the compound the chemical potential of Y is at most its element's, and wherever it is lower, the vacancy costs less by as much.", "Only the neutral defect was calculated, though in a crystal with a gap a charged one may cost less.", "An element's sites are numbered in the order in which the structure lists them.", "The values leave out spin–orbit coupling.", "The remaining notes are on the crystal's structure and ground state.", "In a wide-gap oxide of Ti, V, Nb, Ta, Mo or W, the gap in r²SCAN is typically 0 to 15% below the measured edge of absorption, by our tests."], "caution": "Some of these results are doubtful; see the notes after them.", "structure": {"cell": {"a": 7.621, "b": 5.339, "c": 11.363, "beta": 104.45}, "sites": [["Y", "2e", 0, 0.182, 0.25], ["Y", "2f", 0.5, 0.2374, 0.25], ["Y", "4g", 0.2985, 0.3113, 0.9222], ["W", "4g", 0.221, 0.2469, 0.613], ["O", "4g", 0.0094, 0.1418, 0.8883], ["O", "4g", 0.1346, 0.3482, 0.4525], ["O", "4g", 0.2103, 0.4872, 0.2281], ["O", "4g", 0.2849, 0.037, 0.7712], ["O", "4g", 0.3516, 0.0208, 0.0702], ["O", "4g", 0.437, 0.4627, 0.6036]], "relaxed_in": "r²SCAN", "starting_structure": "a calculated one from the Materials Project"}, "values": {"formation_energy_with_its_atom_put_in_its_element_eV": 13.25, "the_same_with_no_atom_moved_eV": 15.97, "element_as": "hcp Y (space group P6_3/mmc, ferromagnetic in r²SCAN, unlike the real metal; the moments lower that metal by about 40 meV per Y atom)", "change_of_net_moment_muB": 1.0}, "ground_state": {"method": "r²SCAN", "program": "dft", "energy_above_hull_meV_per_atom": 0, "magnetic_order": "none"}, "notes_on_the_results": {"notes": ["Of the sites that DFT relaxed, the cheapest is Y3.", "Relaxing moves the nearest atoms: 7 O by between 0.37 Å inwards and 0.45 Å outwards. That counts only the distance from the site, and the whole move is up to 0.98 Å. The distances that shorten by 0.4 Å or more, to under 3.6 Å, are 1 O–O from 3.19 to 1.31 Å, 1 O–Y from 4.07 to 3.38 Å, 1 O–Y from 4.24 to 3.38 Å, 2 O–W from 3.81 to 3.08 Å, 2 O–O from 3.39 to 2.96 Å, 1 O–O from 4.47 to 3.47 Å and 1 more, which may include new bonds.", "The crystal's gap in r²SCAN is 3.76 eV, and the vacancy leaves 1.0 empty states in it, about 1.5 eV above the valence band. Its filled levels lie up to about 0.2 eV above the valence band.", "Many real oxides, nitrides and halides trap a hole on one or two anions beside a cation's vacancy, and a functional without exact exchange tends to spread it. So such a vacancy's empty levels may lie much deeper in the gap, and nothing here shows that it is a shallow acceptor.", "A learned potential (PET-OMat) gave DFT its first guesses. It also pushed the atoms around this vacancy to look for other minima, and found 13 low ones, of which DFT took the six lowest. One of those led DFT to the form that counts. Such a search can miss a still lower one. 12 further starting structures for DFT had a new bond between two of the vacancy's anions. Those gave no clearly lower form. Also relaxed: Y3 from another pushed guess, 0.25 eV higher (its largest move is O's 1.30 Å, its shortest new contact is O–O at 1.32 Å and its highest filled level lies about 0.7 eV above the valence band); Y3 from another pushed guess, 0.42 eV higher (its largest move is O's 0.91 Å, its shortest new contact is O–O at 1.32 Å and its highest filled level lies about 0.4 eV above the valence band); Y3 from another pushed guess, 0.66 eV higher (its largest move is O's 1.62 Å, its shortest new contact is O–O at 1.31 Å and its highest filled level lies about 0.5 eV above the valence band); Y2 from a pushed guess, 0.66 eV higher; Y3 from a starting structure with bonded anions, 0.72 eV higher; Y2 from another pushed guess, 0.73 eV higher; Y2 from another pushed guess, 0.75 eV higher; Y1 from a pushed guess, 0.84 eV higher; Y1 from a starting structure with bonded anions, 0.88 eV higher; Y1 from a starting structure with bonded anions, 0.93 eV higher; Y2 from a starting structure with bonded anions, 0.95 eV higher; Y3 from another pushed guess, 1.05 eV higher; and 10 more."]}, "run_times": {"this_property": ["The learned potential PET-OMat, relaxations of a supercell with a vacancy (71 atoms, 3 defect positions): 3.1 min on 16 vCPUs (Intel Xeon).", "r²SCAN relaxation in a fixed cell, 59 runs (9 k-points): from 38 s (71 atoms, 6 steps) to 3.5 min (71 atoms, spin-polarised, 16 steps) on 16 vCPUs, summing to 90 min.", "r²SCAN single point, 64 runs: from 12 s (36 atoms, 36 k-points) to 69 s (71 atoms, 18 k-points, spin-polarised) on 16 vCPUs, summing to 47 min.", "r²SCAN single point (36 atoms, 18 k-points): 20 s on 4 vCPUs (AMD EPYC).", "r²SCAN single point, 2 runs (71 atoms, 9 k-points, spin-polarised): 2.1 min each on 16 vCPUs (AMD EPYC).", "Together these used 39 vCPU-hours.", "Its runs, timed or not, include those on the perfect crystal, but not any shared ones behind its element's energy."]}}